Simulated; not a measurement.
{"formula": "MgRuZn", "space_group": "Imma", "property": "Bader charges", "method": {"name": "r²SCAN, with Bader's analysis of the density", "program": "our DFT code", "known_error": "In our tests on over 100 crystals, our DFT code's and VASP's mean charges of an element differed by 0.01 e in the median, and by about 0.3 e at most, in perchlorates, where our DFT code's match a calculation with all the electrons."}, "notes": ["A Bader charge is not an oxidation state: in a salt it's usually smaller, and in an alloy it also counts how the atoms share the space.", "Our own script averages the atoms' charges, and gives any maximum of the density on a bond between two like atoms of a non-metal or metalloid to those atoms.", "Electrons between the atoms, as in an electride, count as an atom's unless the density has a maximum there."], "values": {"mean_charges_e": {"Mg": 1.58, "Ru": -1.34, "Zn": -0.24}, "mean_basin_volumes_Å3": {"Mg": 6.2, "Ru": 24.8, "Zn": 16.1}}, "structure": {"cell": {"a": 5.05, "b": 5.042, "c": 7.392}, "sites": [["Mg", "4e", 0, 0.25, 0.6339], ["Ru", "4a", 0, 0, 0], ["Zn", "4c", 0.25, 0.25, 0.25]], "relaxed_in": "r²SCAN", "starting_structure": "a calculated one from the Alexandria database"}, "ground_state": {"method": "r²SCAN", "program": "our DFT code", "energy_above_hull_meV_per_atom": 55, "magnetic_order": "none"}, "run_times": {"this_property": ["Our DFT code, r²SCAN single point with Bader charges (6 atoms, 10×10×10 k-mesh): 23 s on 4 vCPUs (AMD EPYC)."]}}